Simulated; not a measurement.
{"formula": "C7H6N4", "space_group": "P2_1/c", "property": "effective masses", "method": {"name": "r²SCAN+rVV10 without spin–orbit coupling or phonons, as the bare bands' conductivity masses, averaged over each edge's carriers at 300 K", "program": "The DFT code and BoltzTraP2 26.3.1"}, "notes": ["A carrier's mass is the harmonic mean over directions.", "The distance to the next band is the least at one k-point, among the states within 0.1 eV of the edge.", "Values are capped at 50 mₑ. A heavier mass is only rough, and the interpolation's noise can make it far too light.", "Coordinates of k are in the reciprocal axes of the conventional cell.", "The remaining notes are on the crystal's structure and ground state.", "In a crystal of molecules, the gap in r²SCAN+rVV10 was typically 35 to 45% narrower than by G₀W₀ in our tests."], "values": {"electron_mass_mₑ": 5.0, "electron_masses_by_direction_mₑ": {"at 5° from a": 3.6, "along b": 4.4, "at 5° from the normal to the ab plane": 10}, "electron_density_of_states_mass_mₑ": 5.0, "effective_density_of_conduction_states_at_300_K_per_cm3": 2.8e+20, "conduction_bottom_at": "zone-boundary point k = (0.5, 0, 0)", "distance_to_the_next_conduction_band_eV": 0.0, "hole_mass_mₑ": 3.7, "hole_masses_by_direction_mₑ": {"along a": 1.3, "along b": 45, "normal to the ab plane": "over 50"}, "hole_density_of_states_mass_mₑ": 7.1, "effective_density_of_valence_states_at_300_K_per_cm3": 4.8e+20, "valence_top_at": "zone-boundary point k = (0.5, 0, 0)", "distance_to_the_next_valence_band_eV": 0.0}, "structure": {"cell": {"a": 4.091, "b": 10.828, "c": 14.987, "beta": 100.5}, "sites": [["C", "4e", 0.0054, 0.2035, 0.4647], ["C", "4e", 0.0397, 0.6847, 0.3704], ["C", "4e", 0.1149, 0.1241, 0.0669], ["C", "4e", 0.1501, 0.6416, 0.9735], ["C", "4e", 0.1372, 0.1792, 0.9844], ["C", "4e", 0.1712, 0.6982, 0.8916], ["C", "4e", 0.4328, 0.6768, 0.7534], ["H", "4e", 0.0263, 0.1582, 0.4014], ["H", "4e", 0.058, 0.6405, 0.3067], ["H", "4e", 0.2212, 0.0335, 0.0835], ["H", "4e", 0.2575, 0.5512, 0.9892], ["H", "4e", 0.2587, 0.1315, 0.9358], ["H", "4e", 0.401, 0.7295, 0.2287], ["N", "4e", 0.3347, 0.6356, 0.829], ["N", "4e", 0.4246, 0.5161, 0.8402], ["N", "4e", 0.419, 0.0859, 0.782], ["N", "4e", 0.4289, 0.512, 0.2263]], "relaxed_in": "r²SCAN+rVV10", "starting_structure": "a measured one from the Crystallography Open Database"}, "ground_state": {"method": "r²SCAN+rVV10", "program": "dft", "energy_above_hull_meV_per_atom": 297, "magnetic_order": "none"}, "notes_on_the_results": {"notes": ["Holes, whose edge lies at the zone-boundary point k = (0.5, 0, 0): 1.27 mₑ along a, 44.7 along b and 310 normal to the ab plane, with a harmonic mean of 3.68. Their density-of-states mass, with all bands and valleys, is 7.11 mₑ. Two bands meet at the edge, to within 5 meV.", "The remaining notes are on the crystal's structure and ground state.", "Its volume ends 8% smaller than in the measured structure from which it began. The calculation leaves out thermal and zero-point expansion."], "on_the_method": {"known_error": "We have no test on crystals of molecules or on bands as narrow as its electrons' and holes', whose masses depend strongly on the functional, and whose real carriers often hop as small polarons."}}, "run_times": {"this_property": ["r²SCAN+rVV10 single point with band energies, 7 runs (68 atoms, 20 k-points): from 7 s (bands at 5 k-points) to 1.9 min (bands at 320 k-points) on 16 vCPUs, summing to 5.5 min.", "BoltzTraP2, band interpolation and Boltzmann transport (68 atoms, 8 bands, 446 irreducible k-points): 9 s on 4 vCPUs (Intel Xeon).", "Together these used 88 vCPU-minutes."]}}